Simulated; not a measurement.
{"formula": "CuSBr", "space_group": "P-3m1", "property": "plasma frequency and Fermi velocity", "method": {"name": "r²SCAN+rVV10", "program": "The DFT code and BoltzTraP2 26.3.1", "known_error": "In our tests on 28 metals, its plasma frequencies missed the measured ones by 13% in the median and were mostly too high, most of all in the magnets Fe and FeSn, at 1.7 and 2.6 times the measured."}, "notes": ["BoltzTraP2 interpolated the bands from 466 irreducible k-points. The sums over the Fermi surface are at 300 K, without spin–orbit coupling. The plasma frequency is Drude's, unscreened. All electrons are taken to have one mean free path λ, which isn't calculated. Correlations that make electrons heavier are left out.", "The remaining notes are on the crystal's structure and ground state.", "r²SCAN binds monovalent Cu in halides too weakly against divalent Cu and the metal, by 0.3 to 0.5 eV for each Cu atom in our tests against measurement. So it makes the real CuCl, CuBr and CuI unstable, and halides with less Cu too stable."], "values": {"plasma_frequency_eV": 2.16, "rms_fermi_velocity_1e5_m_per_s": 3.44, "resistivity_times_mean_free_path_1e-16_ohm_m2": 37.8, "lowest_plasma_frequency_eV": 1.44, "highest_plasma_frequency_eV": 2.44, "resistivity_times_mean_free_path_along_best_axis_1e-16_ohm_m2": 30.8, "resistivity_times_mean_free_path_along_worst_axis_1e-16_ohm_m2": 68.9}, "structure": {"cell": {"a": 3.64, "c": 10.455}, "sites": [["Cu", "2d", "1/3", "2/3", 0.2084], ["S", "2c", 0, 0, 0.0956], ["Br", "2d", "1/3", "2/3", 0.6509]], "relaxed_in": "r²SCAN+rVV10", "starting_structure": "a calculated one from the Alexandria database"}, "ground_state": {"method": "r²SCAN+rVV10", "program": "dft", "energy_above_hull_meV_per_atom": 12, "magnetic_order": "none"}, "notes_on_the_results": {"notes": ["The plasma frequency is 2.44 eV in the ab plane and 1.44 along c, with a root mean square of 2.16. On their own k-mesh, these sums have 0.30 states per eV and atom at the Fermi level.", "The resistivity times λ is 30.8 × 10⁻¹⁶ Ω m² in the ab plane and 68.9 along c, with a harmonic mean of 37.8.", "The remaining notes are on the crystal's structure and ground state.", "The crystal's relaxation began in space group C2/m with 6 atoms in the primitive cell, and ended within 0.03 Å of the higher symmetry of space group P-3m1."]}, "run_times": {"this_property": ["r²SCAN+rVV10 single point with band energies, 3 runs (6 atoms, 384 k-points): from 10 s (bands at 176 k-points) to 18 s (bands at 320 k-points) on 16 vCPUs (Intel Xeon), summing to 38 s.", "BoltzTraP2, band interpolation and Boltzmann transport, 2 runs (6 atoms, 4 bands): 3 s (176 irreducible k-points) and 3 s (466 irreducible k-points) on 4 vCPUs (AMD EPYC).", "Together these used 11 vCPU-minutes."]}}